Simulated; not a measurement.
{"step": "CH2NH2* → CH2NH* + H*", "face": "IrSi(011)", "about": "Part of a network of reactions for the thermal atomic layer deposition of IrSi on itself. The slab was cut from the crystal at rev-vdW-DF2's lattice (a = 5.556, b = 3.295, c = 6.265 Å), and is 7.4 Å thick, with its lowest 50% of atoms held and Si outermost. In rev-vdW-DF2 it had the lowest surface energy, by only 1 to 3%, of 38 endings of 9 low-index faces that aren't polar, each in its smallest cell, at chemical potentials midway between those of the film's equilibria with its two neighbouring solids. In rev-vdW-DF2's tests of this slab with Cl, CO and an adatom, a finer k-mesh than the energies' moved an energy of adsorption by up to 0.03 eV (1.6%), and more held layers by 0.07 eV (4.1%), where the percentages are of those energies' mean size.", "method": "Plane-wave PAW DFT in our DFT code. rev-vdW-DF2 made the structures and vibrations, from starts that learned potentials proposed, and r²SCAN+rVV10, optB88-vdW and RPBE are single points on those structures. optB88-vdW is close kin to rev-vdW-DF2, so their agreement shows little, and RPBE has no dispersion, so it binds large fragments too weakly. A star marks what is adsorbed. Each fragment is alone in its cell on a clean face, where a film that grows is crowded and rough. Energies are electronic, with no zero-point energy unless they say so. The slab is Ir48Si48, with its lowest 48 atoms held, in a cell of 1.57 nm² by 22.5 Å, with a dipole correction. Its k-mesh is 2×2 shifted for structures and 2×2 shifted for energies, which are extrapolated from a Gaussian smearing of 0.2 eV. Each energy had a search for lower electronic states. rev-vdW-DF2's also tested for a magnet, and the other methods have spin only where it found one. Wavenumbers are with the slab held still, so by the reduced mass the stretch of a bond to one of its atoms is too low, by up to about half where that atom is much the lighter. Reactants and products are each at their lowest found, and apart, from runs that aren't among those timed here. Atoms count as bonded within 1.22 times the sum of their covalent radii plus 0.1 Å, and hollows of different stacking aren't told apart.", "search": "The learned potential PET-MAD began 18 scans and 40 guesses with the bonds half made, and refined the lowest, which it also tried at 24 other places. Another learned potential climbed from 32 copies of the lowest tops. DFT tried 3 of the lowest paths, and a lower one may exist. Moves between sites and conformers are taken to be faster than the step. One calculator jumped between all these structures, which is the likely cause of any warning on its trajectory's energy.", "known_errors": ["Against 15 barriers of small molecules on Ru, Rh, Ir and NiAl, derived from measurements (three are those of functionals that match molecular beams, one of them RPBE), the mean absolute error was 0.41 eV (46% of the mean size) in rev-vdW-DF2, 0.50 (55%) in r²SCAN+rVV10, 0.35 (39%) in optB88-vdW and 0.16 (18%) in RPBE. On average rev-vdW-DF2 put the 7 from the gas 0.56 eV (77%) too low, the 5 splittings on the surface 0.29 eV (31%) too low and the 3 recombinations 0.28 eV (22%) too high. In rev-vdW-DF2, 29 differences between them of over 0.2 eV (0.87 on average) were 58% off, and 86% had the right sign. So rev-vdW-DF2 missed our pass mark (0.2 eV and 25%, with differences under 50% off and 85% right in sign). RPBE met it. Trends between faces are barely tested. No measured case had a halogen, a precursor or a large ligand, or was on Mo or a silicide.", "A random 162 steps were searched again on PET-MAD alone, about three times as hard and from another seed. In rev-vdW-DF2 its top was over 0.1 eV lower (about 14% of a typical barrier) in 24, and that much higher in 11. Only 10 of the lower ones were converged saddles that lead to the products, and those were at most 0.5 eV lower.", "As a test of the program alone, VASP made r²SCAN+rVV10 single points on the same structures for 1099 steps of smaller fragments without spin. Its barriers differed from our DFT code's by a mean 0.004 eV (0.6% of their mean size), and by at most 0.03."], "outcome": "The top is a saddle that was converged on DFT's forces, with a negative curvature along its mode. DFT relaxations from its two sides gave the structures before and after it. Those could stop at 0.05 eV/Å, so either may be a shelf and no true minimum.", "top_above_the_reactants_eV": {"rev-vdW-DF2": 0.94, "r²SCAN+rVV10": 1.01, "optB88-vdW": 1.0, "RPBE": 1.03, "range": "0.09 eV, 9% of their mean size (0.07 eV without RPBE)"}, "reaction_energy_eV": {"rev-vdW-DF2": 0.12, "r²SCAN+rVV10": 0.07, "optB88-vdW": 0.13, "RPBE": 0.17, "range": "0.10 eV, 82% of their mean size (0.06 eV without RPBE)", "signs": "agree"}, "rates": {"about": "By transition-state theory, at kT/h over the highest in free energy of the top and the two sides, with no tunnelling, diffusion or count of equivalent paths. Where two fragments meet, a constant is per site, and is to be multiplied by both coverages. The adsorbate's atoms vibrate harmonically on a rigid slab, with imaginary modes and those under 50 cm⁻¹ raised to that, which understates the entropy of what is loosely bound.", "°C": [200, 300, 400], "forward": {"rev-vdW-DF2_zero_point_change_to_the_top_eV": -0.22, "rev-vdW-DF2_prefactor_over_the_top_at_300_°C_per_s": "5.4e+12", "log10_rate_constant_per_s": {"rev-vdW-DF2": [5.0, 6.4, 7.4], "r²SCAN+rVV10": [4.2, 5.8, 6.9], "optB88-vdW": [4.4, 5.9, 7.0], "RPBE": [4.0, 5.6, 6.7], "range": [1.0, 0.8, 0.7], "range_without_RPBE": [0.8, 0.6, 0.5]}}, "backward": {"rev-vdW-DF2_zero_point_change_to_the_top_eV": -0.07, "rev-vdW-DF2_prefactor_over_the_top_at_300_°C_per_s": "8.7e+12", "log10_rate_constant_per_s": {"rev-vdW-DF2": [4.9, 6.3, 7.4], "r²SCAN+rVV10": [3.6, 5.3, 6.4], "optB88-vdW": [4.4, 5.9, 7.0], "RPBE": [4.5, 6.0, 7.1], "range": [1.3, 1.0, 1.0], "range_without_RPBE": [1.3, 1.0, 1.0]}}}, "in_rev-vdW-DF2": {"apart": {"CH2NH2*": "C to 1 Ir; N to 1 Si", "CH2NH*": "C to 1 Si; N to 1 Ir and 1 Si", "H*": "H to 1 Ir"}, "along_the_path": {"before": {"eV_against_the_top_on_the_structures_mesh": -0.95, "parting_N4–H6_Å": 1.03, "bonded": "C to 1 Ir; N to 1 Si"}, "top": {"eV_against_the_top_on_the_structures_mesh": 0.0, "parting_N4–H6_Å": 1.45, "bonded": "C to 1 Ir; N to 1 Si; H to 1 Ir"}, "after": {"eV_against_the_top_on_the_structures_mesh": -0.8, "parting_N4–H6_Å": 3.24, "bonded": "C to 1 Ir; N to 1 Si; H to 2 Ir"}}, "at_the_top": {"bonds_to_the_slab_Å": {"C1–Ir(s)": [2.17], "N4–Si(s)": [1.8], "H6–Ir(s)": [1.86]}, "own_bonds_Å": {"C1–H2": 1.1, "C1–H3": 1.1, "C1–N4": 1.48, "N4–H5": 1.02}, "bader_charge_e": -0.53, "bader_charges_e": {"C1": 0.17, "H2": 0.02, "H3": 0.02, "N4": -1.32, "H5": 0.39, "H6": 0.2}, "work_function_eV": {"clean": 4.95, "with_it": 4.52}, "d_band_centre_of_the_bonded_atoms_when_clean_eV": -2.11, "largest_move_of_a_slab_atom_Å": 0.21, "wavenumbers_cm-1": "1206i 169 227 279 475 574 634 707 937 980 1071 1129 1178 1242 1408 2883 2975 3390", "structure_Å": "C1 0.00 0.00 1.43; H2 -0.02 0.88 2.09; H3 0.90 -0.60 1.65; N4 -1.22 -0.81 1.60; H5 -1.59 -0.97 2.54; H6 -1.28 -2.04 0.85; Ir(s) -0.02 0.67 -0.64; Si(s) -2.08 -0.40 0.08; Ir(s) -2.13 -2.79 -0.63"}}, "run_times": ["a search for a fragment's poses with the learned potential PET-MAD (102 atoms): 114 s on 16 vCPUs (AMD EPYC).", "a search for a step's saddles with the learned potential PET-MAD (102 atoms): 1,177 s on 16 vCPUs (Intel Xeon).", "rev-vdW-DF2 search for a saddle and its ends in our DFT code, with the learned potential PET-MAD choosing the steps (102 atoms): 797 s on 16 vCPUs (AMD EPYC).", "rev-vdW-DF2 relaxation of a slab in our DFT code (96 atoms): 55 s on 16 vCPUs (AMD EPYC).", "rev-vdW-DF2 single point on a slab in our DFT code, with a search for lower electronic states, 3 runs (96 to 102 atoms): 24 to 776 s each on 16 vCPUs (AMD EPYC, Intel Xeon).", "r²SCAN+rVV10 single point on a slab in our DFT code, with a search for lower electronic states, 2 runs (96 to 102 atoms): 112 to 126 s each on 16 vCPUs (AMD EPYC).", "optB88-vdW single point on a slab in our DFT code, with a search for lower electronic states, 2 runs (96 to 102 atoms): 24 to 132 s each on 16 vCPUs (AMD EPYC, Intel Xeon).", "RPBE single point on a slab in our DFT code, with a search for lower electronic states, 2 runs (96 to 102 atoms): 22 to 26 s each on 16 vCPUs (AMD EPYC).", "searches for saddles and their ends with a learned potential, and not DFT (102 atoms): 7 s on one shared H100.", "rev-vdW-DF2 force constants of an adsorbate by finite differences in our DFT code (102 atoms): 2,339 s on 16 vCPUs (Intel Xeon)."]}